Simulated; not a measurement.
{"formula": "Pd4S", "space_group": "P-42_1c", "property": "dilute substitutional solute", "of": {"solute": "Co"}, "method": {"name": "r²SCAN supercell, relaxed in a fixed cell and corrected for its strain", "program": "dft", "known_error": "In pure non-magnetic metals, plain r²SCAN missed 22 measured heats of solution by 0.13 eV on average and up to 0.5, 32 changes of volume by 0.6 Å³ and up to 3.8, with transition metals' the worst, and 18 bindings with a vacancy by 0.07 eV and up to 0.2, and all three heats at saturation were 0.3 to 0.7 eV too high; no compound was checked."}, "notes": ["One atom of Co took the place of one of Pd or S in a supercell of 80 atoms that repeats every 11.2 Å, and the atoms were relaxed in the fixed cell. Each of two unlike sites was calculated."], "structure": {"cell": {"a": 5.15, "c": 5.617}, "sites": [["Pd", "8e", 0.1488, 0.2676, 0.3421], ["S", "2a", 0, 0, 0]], "relaxed_in": "r²SCAN", "starting_structure": "a calculated one from the Materials Project"}, "values": {"replaces": "Pd", "heat_of_solution_from_its_element_eV": 0.48, "chemical_potential_of_the_replaced_atom_for_that_heat_from_its_element_eV": -0.01, "heat_of_solution_at_saturation_eV": 0.59, "change_of_volume_Å3_per_solute_atom": -2.3, "solute_moment_μB": 2.0}, "ground_state": {"method": "r²SCAN", "program": "dft", "energy_above_hull_meV_per_atom": 0, "magnetic_order": "none"}, "notes_on_the_results": {"notes": ["Its heat of solution on Pd is 0.48 eV, counted from ferromagnetic fcc Co (space group Fm-3m, lower in r²SCAN than its usual form). That is for the growth of the host that favours the solute most, with a chemical potential, counted from the element at 0 K, of −0.01 eV for Pd, in equilibrium with solid Pd₃S from the Materials Project. The heat would be 1.32 eV on S, in the growth that favours each. So those differences needn't be site preferences. The Co prefers the site of Pd to that of S by 0.88 eV where the host is grown poorest in Pd, and the site of Pd to that of S by 0.83 eV where it is poorest in S. At saturation the heat on Pd is 0.59 eV, with chemical potentials, counted from the elements at 0 K, of −0.11 eV for Co and −0.01 eV for Pd, in equilibrium with solid Pd₃S from the Materials Project and solid CoPd₈ from OQMD. That heat depends on how stable solid CoPd₈ really is, for which only a predicted structure was used. The higher the heat at saturation, the less dissolves. r²SCAN puts the magnetic metal Co too low in energy beside many of its compounds, so a heat that is counted from it may be some tenths of an eV too high, above all where the solute loses its moment.", "With the Co on Pd, relaxing moves the nearest atoms: 2 S by 0.02 Å inwards on average; 2 Pd by 0.05 Å inwards. The Co ends 0.05 Å off the site, and as nearest neighbours has 2 S at 2.32 to 2.47 Å and 4 Pd at 2.72 to 2.77 Å. By the cell's stress and the host's bulk modulus, each atom of Co would shrink the crystal by 2.3 Å³, or 15% of a mean atom's volume. The Co has a moment of 1.98 μB. A real solute's may fluctuate or be screened, which this calculation can't show, and its size and heat depend on it. The cell has a net moment of 2.12 μB, along the solute's.", "On S the Co would change the volume by +0.4 Å³, has a moment of 2.33 μB, and has 8 Pd at 2.43 to 2.49 Å.", "No site between the atoms was calculated. Each cell was relaxed again after the Co had been pushed 0.3 Å off its place, so that no symmetry could hold it. That gained no more than 0.02 eV. A lower form may still have been missed. Zero-point motion and the entropy of vibrations are left out."]}, "run_times": {"this_property": ["Choice of a supercell: 3 s on 16 vCPUs (AMD EPYC).", "r²SCAN single point (10 atoms, 1,000 k-points): 41 s on 4 vCPUs (AMD EPYC).", "r²SCAN single point, 2 runs (10 atoms, 1,000 k-points): 34 to 40 s each on 4 vCPUs (AMD EPYC).", "r²SCAN single point, 3 runs (80 atoms, spin-polarised): from 2.8 min (3×3×3 k-mesh) to 11 min (5×5×5 k-mesh) on 16 vCPUs (AMD EPYC), summing to 22 min.", "r²SCAN single point (80 atoms, 5×5×5 k-mesh, spin-polarised): 33 min on 32 vCPUs (Intel Xeon).", "r²SCAN relaxation in a fixed cell, 8 runs (80 atoms, 3×3×3 k-mesh): from 71 s (4 steps) to 19 min (spin-polarised, 7 steps) on 16 vCPUs (AMD EPYC), summing to 69 min.", "Together these used 42 vCPU-hours.", "Its runs, timed or not, include those on the perfect crystal, but not any shared ones behind its elements' energies and its competing phases."]}}